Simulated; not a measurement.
{"formula": "Ba2LaAlSe5", "space_group": "Cmc2_1", "property": "effective masses", "method": {"name": "r²SCAN+rVV10 without spin–orbit coupling or phonons, as the bare bands' conductivity masses, averaged over each edge's carriers at 300 K", "program": "The DFT code and BoltzTraP2 26.3.1", "known_error": "In our tests against HSE06 with spin–orbit coupling, r²SCAN's mean masses were 8% off for the electrons of 12 semiconductors and 13% off for the holes of nine, which were mostly too light."}, "notes": ["A carrier's mass is the harmonic mean over directions.", "The distance to the next band is the least at one k-point, among the states within 0.1 eV of the edge.", "Coordinates of k are in the reciprocal axes of the conventional cell.", "The remaining notes are on the crystal's structure and ground state.", "The gap in r²SCAN+rVV10 is typically 20 to 30% too narrow, by our tests."], "values": {"electron_mass_mₑ": 0.5, "electron_masses_by_direction_mₑ": {"along a": 0.25, "along c": 0.61, "along b": 2.1}, "electron_density_of_states_mass_mₑ": 0.9, "effective_density_of_conduction_states_at_300_K_per_cm3": 2.1e+19, "conduction_bottom_at": "zone-boundary point k = (0, 1, 0)", "distance_to_the_next_conduction_band_eV": 0.08, "hole_mass_mₑ": 0.9, "hole_masses_by_direction_mₑ": {"along b": 0.36, "along a": 2.8, "along c": 4.0}, "hole_density_of_states_mass_mₑ": 1.4, "effective_density_of_valence_states_at_300_K_per_cm3": 4.2e+19, "valence_top_at": "Γ", "distance_to_the_next_valence_band_eV": 0.0}, "structure": {"cell": {"a": 4.285, "b": 18.887, "c": 13.505}, "sites": [["Ba", "4a", 0, 0.117, 0], ["Ba", "4a", 0, 0.1254, 0.3498], ["La", "4a", 0, 0.1996, 0.654], ["Al", "4a", 0, 0.4462, 0.2682], ["Se", "4a", 0, 0.0327, 0.6739], ["Se", "4a", 0, 0.2972, 0.0055], ["Se", "4a", 0, 0.3218, 0.3133], ["Se", "4a", 0, 0.3515, 0.6737], ["Se", "4a", 0, 0.4953, 0.9201]], "relaxed_in": "r²SCAN+rVV10", "starting_structure": "a calculated one from the Alexandria database"}, "ground_state": {"method": "r²SCAN+rVV10", "program": "dft", "energy_above_hull_meV_per_atom": 26, "magnetic_order": "none"}, "notes_on_the_results": {"notes": ["The conduction band comes within 0.02 eV of its bottom at Γ too."]}, "run_times": {"this_property": ["r²SCAN+rVV10 single point with band energies, 6 runs (18 atoms, 20 k-points): from 21 s (bands at 28 k-points) to 2.3 min (bands at 320 k-points) on 16 vCPUs (AMD EPYC), summing to 7.6 min.", "BoltzTraP2, band interpolation and Boltzmann transport (18 atoms, 10 bands, 459 irreducible k-points): 12 s on 4 vCPUs (Intel Xeon).", "Together these used 2.0 vCPU-hours."]}}